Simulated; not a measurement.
{"formula": "Y4RhSe2S", "space_group": "P2/m", "property": "plasma frequency and Fermi velocity", "method": {"name": "r²SCAN", "program": "The DFT code and BoltzTraP2 26.3.1", "known_error": "In our tests on 28 metals, its plasma frequencies missed the measured ones by 13% in the median and were mostly too high, most of all in the magnets Fe and FeSn, at 1.7 and 2.6 times the measured."}, "notes": ["BoltzTraP2 interpolated the bands from 793 irreducible k-points. The sums over the Fermi surface are at 300 K, without spin–orbit coupling. The plasma frequency is Drude's, unscreened. All electrons are taken to have one mean free path λ, which isn't calculated. Correlations that make electrons heavier are left out."], "values": {"plasma_frequency_eV": 2.85, "rms_fermi_velocity_1e5_m_per_s": 3.39, "resistivity_times_mean_free_path_1e-16_ohm_m2": 22.1, "lowest_plasma_frequency_eV": 2.5, "highest_plasma_frequency_eV": 3.13, "resistivity_times_mean_free_path_along_best_axis_1e-16_ohm_m2": 18.7, "resistivity_times_mean_free_path_along_worst_axis_1e-16_ohm_m2": 26.4}, "structure": {"cell": {"a": 7.062, "b": 3.974, "c": 7.103, "beta": 109.2}, "sites": [["Y", "2m", 0.2517, 0, 0.7677], ["Y", "2n", 0.2324, 0.5, 0.2239], ["Rh", "1a", 0, 0, 0], ["Se", "1f", 0, 0.5, 0.5], ["Se", "1g", 0.5, 0, 0.5], ["S", "1e", 0.5, 0.5, 0]], "relaxed_in": "r²SCAN", "starting_structure": "a calculated one from the Alexandria database"}, "ground_state": {"method": "r²SCAN", "program": "dft", "energy_above_hull_meV_per_atom": 30, "magnetic_order": "none"}, "notes_on_the_results": {"notes": ["The plasma frequency is 3.13 eV along b, 2.88 at 7° from [101] and 2.50 at 7° from [10−1], with a root mean square of 2.85. On their own k-mesh, these sums have 0.64 states per eV and atom at the Fermi level.", "The resistivity times λ is 18.7 × 10⁻¹⁶ Ω m² along b, 22.5 at 8° from [101] and 26.4 at 8° from [10−1], with a harmonic mean of 22.1."]}, "run_times": {"this_property": ["r²SCAN single point with band energies, 5 runs (8 atoms, 240 k-points): from 11 s (bands at 113 k-points) to 15 s (bands at 793 k-points) on 16 vCPUs (AMD EPYC), summing to 60 s.", "BoltzTraP2, band interpolation and Boltzmann transport, 3 runs (8 atoms, 3 bands): from 3 s (113 irreducible k-points) to 6 s (793 irreducible k-points) on 4 vCPUs (AMD EPYC), summing to 13 s.", "Together these used 17 vCPU-minutes."]}}